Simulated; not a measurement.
{"formula": "MnAlP", "space_group": "Pnma", "property": "magnetic ordering temperature, exchange couplings and magnons", "method": {"name": "r²SCAN linear response, with a classical Monte Carlo", "program": "The DFT code and UppASD 6.0.2"}, "notes": ["These values belong to the calculated collinear order, which may well not be the real one, and another order would have others.", "The spins are turned slightly, with all the electrons free to relax, and the energy is mapped on E = −Σ J e·e over pairs of unit vectors, so a positive J favours parallel spins.", "The response is on a k-mesh of 576 points, with 132 empty bands and a smearing of 0.1 eV.", "The model leaves out anisotropy, which can hold a collinear order against a small gain.", "The Curie–Weiss temperature is much rougher than an ordering temperature, and can have the wrong sign where couplings compete.", "A coupling's neighbours are the number of such pairs that an atom of its first site has, on average.", "The remaining notes are on the crystal's structure and ground state.", "r²SCAN can give a metal moments that are too large, or that the real one lacks, and can choose the wrong order."], "caution": "Some of these results are doubtful; see the notes after them.", "values": {"neel_temperature_K": null, "mean_field_temperature_K": null, "curie_weiss_temperature_K": -637, "model_keeps_the_order": false, "magnon_bandwidth_meV": null, "mean_spins_with_what_they_induce_μB": {"Mn": 1.98}, "chief_couplings": [{"pair": "Mn–Mn", "distance_Å": 2.92, "neighbours": 2, "spins": "opposed", "J_meV": -52.4}, {"pair": "Mn–Mn", "distance_Å": 3.34, "neighbours": 2, "spins": "parallel", "J_meV": 49.0}, {"pair": "Mn–Mn", "distance_Å": 4.09, "neighbours": 2, "spins": "opposed", "J_meV": -62.4}, {"pair": "Mn–Mn", "distance_Å": 4.24, "neighbours": 4, "spins": "parallel", "J_meV": -24.3}, {"pair": "Mn–Mn", "distance_Å": 4.62, "neighbours": 2, "spins": "opposed", "J_meV": -23.6}, {"pair": "Mn–Mn", "distance_Å": 5.28, "neighbours": 4, "spins": "opposed", "J_meV": 11.5}, {"pair": "Mn–Mn", "distance_Å": 5.55, "neighbours": 2, "spins": "opposed", "J_meV": 12.9}]}, "structure": {"cell": {"a": 6.265, "b": 3.34, "c": 7.53}, "sites": [["Mn", "4c", 0.1681, 0.25, 0.0751], ["Al", "4c", -0.0055, 0.25, 0.6543], ["P", "4c", 0.3128, 0.25, 0.3584]], "relaxed_in": "r²SCAN", "starting_structure": "a calculated one from the Alexandria database"}, "ground_state": {"method": "r²SCAN", "program": "dft", "energy_above_hull_meV_per_atom": 217, "magnetic_order": "antiferromagnetic"}, "notes_on_the_results": {"notes": ["With all its spins parallel, the crystal lies 95 meV per spin above this order in r²SCAN, which is far less than in the model. So its spins don't follow the model, and none of these values can be relied on.", "In this calculation it is a metal.", "All of one atom's couplings add up to: Mn +242 meV. In such a sum each counts as positive where it favours this order. The model fades them out between 7 and 14 Å, and each sum is of the faded ones, though the chief couplings are given whole. In the model, parallel spins lie 203 meV per spin above this order, with the structure held.", "Cooled in UppASD, the model ends in a spiral or canted state, 17 meV per spin below this order. That gain is 12.3% of the cooled state's energy. In that state the Mn–Mn pairs at 4.09 Å that are opposed in this order have a mean cosine of −0.35, and the Mn–Mn pairs at 4.24 Å that are parallel in this order have a mean cosine of −0.31.", "In a classical Monte Carlo (UppASD) the cooled state orders at 600 K, against 1070 K in mean field. Since that state isn't the collinear order that was calculated, neither of its temperatures is given as a value. Couplings from small turns may not hold so far from the calculated order, so they suggest only that turning some spins would lower it.", "The remaining notes are on the crystal's structure and ground state.", "The crystal's relaxation moved far from the starting structure."]}, "run_times": {"this_property": ["r²SCAN single point (12 atoms, 96 k-points, spin-polarised, light settings): 13 s on 4 vCPUs (Intel Xeon).", "r²SCAN single point with exchange couplings (12 atoms, 576 k-points, spin-polarised): 13 min on 16 vCPUs (AMD EPYC).", "UppASD, classical Heisenberg Monte Carlo temperature scan with the model's ground state (4 spins and 560 couplings per cell, supercells of some thousands of spins): 45 s on 16 vCPUs (AMD EPYC).", "Together these used 3.6 vCPU-hours."]}}